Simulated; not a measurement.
{"formula": "LaAuSnTe3", "space_group": "P2_1/m", "property": "electric field gradients and quadrupole couplings", "method": {"name": "r²SCAN+rVV10", "program": "dft", "known_error": "These runs use's own PAW data, which differ from the ground state's."}, "notes": ["The gradients are for atoms at rest. Vzz is the tensor's principal value of largest size. A coupling is the size of eQVzz/h, for the isotope's tabulated quadrupole moment Q (Stone, IAEA, INDC(NDS)-0833, 2021). A site's number counts its element's sites in the structure's order.", "Spin–orbit coupling is left out, which can move the gradients at and beside Au, Sn and Te. In our tests it moved some heavy elements' by next to nothing, and Bi's in Bi₂Se₃ by over half.", "The remaining notes are on the crystal's structure and ground state.", "Without spin–orbit coupling, a narrow gap in r²SCAN+rVV10 of a compound of Sb, Te, Hg or Tl can be too wide as well as too narrow."], "caution": "Some of these results are doubtful; see the notes after them.", "values": {"sites": {"La": {"Vzz_1e21_V_per_m2": -5.01, "asymmetry": 0.24, "isotope": "139La", "quadrupole_coupling_size_MHz": 24.9, "highest_NQR_line_MHz": 5.31}, "Au": {"Vzz_1e21_V_per_m2": 4.1, "asymmetry": 0.87, "Vzz_axis": "towards a neighbouring Te", "isotope": "197Au", "quadrupole_coupling_size_MHz": 54.3, "highest_NQR_line_MHz": 30.4}, "Sn": {"Vzz_1e21_V_per_m2": -6.08, "asymmetry": 0.33}, "Te1": {"Vzz_1e21_V_per_m2": 13.1, "asymmetry": 0.22}, "Te2": {"Vzz_1e21_V_per_m2": 4.68, "asymmetry": 0.2}, "Te3": {"Vzz_1e21_V_per_m2": 27.3, "asymmetry": 0.62}}}, "structure": {"cell": {"a": 8.996, "b": 4.339, "c": 9.741, "beta": 100.43}, "sites": [["La", "2e", 0.1671, 0.25, 0.2524], ["Au", "2e", 0.0772, 0.25, 0.5771], ["Sn", "2e", 0.6574, 0.25, 0.1518], ["Te", "2e", 0.0938, 0.25, 0.87], ["Te", "2e", 0.5923, 0.25, 0.8351], ["Te", "2e", 0.7438, 0.25, 0.491]], "relaxed_in": "r²SCAN+rVV10", "starting_structure": "a calculated one from the Alexandria database"}, "ground_state": {"method": "r²SCAN+rVV10", "program": "dft", "energy_above_hull_meV_per_atom": 86, "magnetic_order": "none"}, "notes_on_the_results": {"notes": ["By Löwdin's projections in the DFT code, Au's d orbitals hold 9.75 electrons, and dxy + dx²−y² − (dxz + dyz)/2 − dz² is 0.00, with z along the axis of Vzz. These counts move charge from anions to cations, so they compare only between sites with like neighbours, and to about 0.03 electron. A positive imbalance makes Vzz more positive, but uneven p orbitals, which aren't counted, often outweigh it.", "The gradient at Au is less sure than the known error says. Those of linear gold(I) were 11 to 38% too small, and those of square-planar gold(III) up to 1.9 mm/s off, most of all where the measured one is near zero.", "Where the asymmetry is near 1, Vzz's sign and axis say little."]}, "run_times": {"this_property": ["r²SCAN+rVV10 single point with electric field gradients (12 atoms, 100 k-points): 31 s on 4 vCPUs (Intel Xeon).", "r²SCAN+rVV10 single point (12 atoms, 100 k-points): 16 s on 16 vCPUs (AMD EPYC).", "Together these used 6.3 vCPU-minutes."]}}